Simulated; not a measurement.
{"formula": "C22H24Cl2Cu2F2N4O12", "space_group": "P-1", "property": "effective masses", "method": {"name": "r²SCAN+rVV10 without spin–orbit coupling or phonons, as the bare bands' conductivity masses, averaged over each edge's carriers at 300 K", "program": "The DFT code and BoltzTraP2 26.3.1"}, "notes": ["A carrier's mass is the harmonic mean over directions.", "The distance to the next band is the least at one k-point, among the states within 0.1 eV of the edge.", "The moments are held in their order, which a real crystal may have lost at 300 K. Another order, even of nearly the same energy, can halve or double a heavy mass.", "Values are capped at 50 mₑ. A heavier mass is only rough, and the interpolation's noise can make it far too light.", "Coordinates of k are in the reciprocal axes of the conventional cell.", "The remaining notes are on the crystal's structure and ground state.", "Without a U, the gap in r²SCAN+rVV10 of a compound with moments on an open d shell can be several times too narrow.", "r²SCAN+rVV10 can choose the wrong magnetic order, or give one to a crystal that really has none."], "caution": "Some of these results are doubtful; see the notes after them.", "values": {"electron_mass_mₑ": "over 50", "electron_masses_by_direction_mₑ": {"at 3° from [110]": "over 50", "at 14° from [011]": "over 50", "at 21° from [1−10]": "over 50"}, "electron_density_of_states_mass_mₑ": 20, "effective_density_of_conduction_states_at_300_K_per_cm3": 2.3e+21, "conduction_bottom_at": "zone-boundary point k = (0.5, 0, −0.5)", "distance_to_the_next_conduction_band_of_its_spin_eV": 0.23, "hole_mass_mₑ": "over 50", "hole_masses_by_direction_mₑ": {"along [110]": "over 50", "at 14° from [1−1−1]": "over 50", "at 13° from [101]": "over 50"}, "hole_density_of_states_mass_mₑ": 19, "effective_density_of_valence_states_at_300_K_per_cm3": 2.1e+21, "valence_top_at": "zone-boundary point k = (0.5, −0.5, 0.5)", "distance_to_the_next_valence_band_of_its_spin_eV": 0.2}, "structure": {"cell": {"a": 7.707, "b": 8.056, "c": 10.515, "alpha": 100.87, "beta": 96.95, "gamma": 96.69}, "sites": [["N", "2i", 0.0971, 0.3075, 0.2283], ["N", "2i", 0.1976, 0.8992, 0.7669], ["H", "2i", 0.0228, 0.6951, 0.1675], ["H", "2i", 0.0686, 0.2014, 0.696], ["H", "2i", 0.0687, 0.4488, 0.4139], ["H", "2i", 0.0913, 0.5385, 0.7194], ["H", "2i", 0.0646, 0.8338, 0.5778], ["H", "2i", 0.1374, 0.7208, 0.3292], ["H", "2i", 0.1994, 0.9991, 0.3363], ["H", "2i", 0.2486, 0.7232, 0.6024], ["H", "2i", 0.316, 0.4901, 0.2909], ["H", "2i", 0.3388, 0.8208, 0.1432], ["H", "2i", 0.4449, 0.9777, 0.7277], ["H", "2i", 0.4157, 0.5025, 0.7851], ["Cu", "2i", 0.0168, 0.9038, 0.8712], ["C", "2i", 0.0128, 0.6236, 0.6759], ["C", "2i", 0.0538, 0.7793, 0.264], ["C", "2i", 0.1377, 0.7706, 0.6462], ["C", "2i", 0.2532, 0.3757, 0.2196], ["C", "2i", 0.2932, 0.1792, 0.0082], ["C", "2i", 0.348, 0.9954, 0.7947], ["C", "2i", 0.3586, 0.3131, 0.1192], ["C", "2i", 0.3649, 0.6555, 0.9635], ["C", "2i", 0.4023, 0.1306, 0.9114], ["C", "2i", 0.4248, 0.784, 0.0715], ["C", "2i", 0.4679, 0.6048, 0.8687], ["O", "2i", 0.1311, 0.102, 0.9952], ["O", "2i", 0.1471, 0.9369, 0.2487], ["O", "2i", 0.2547, 0.0834, 0.5146], ["O", "2i", 0.2962, 0.3862, 0.5648], ["O", "2i", 0.4487, 0.2377, 0.4067], ["O", "2i", 0.4737, 0.7628, 0.3681], ["Cl", "2i", 0.3828, 0.2373, 0.5297], ["F", "2i", 0.1976, 0.5738, 0.9511]], "relaxed_in": "r²SCAN+rVV10", "starting_structure": "a measured one from the Crystallography Open Database"}, "ground_state": {"method": "r²SCAN+rVV10", "program": "dft", "energy_above_hull_meV_per_atom": 488, "magnetic_order": "antiferromagnetic"}, "notes_on_the_results": {"notes": ["Electrons, whose edge lies at the zone-boundary point k = (0.5, 0, −0.5): 120 mₑ at 3° from [110], 760 at 14° from [011] and 8300 at 21° from [1−10], with a harmonic mean of 310. Their density-of-states mass, with all bands and valleys, is 20.5 mₑ. At the edge's own wavevector, the next band of its spin lies 0.23 eV higher. Among the states within 0.1 eV of the edge, that vertical distance is no smaller.", "Holes, whose edge lies at the zone-boundary point k = (0.5, −0.5, 0.5): 56 mₑ along [110], 1600 at 14° from [1−1−1] and 3800 at 13° from [101], with a harmonic mean of 160. Their density-of-states mass, with all bands and valleys, is 19.0 mₑ. At the edge's own wavevector, the next band of its spin lies 0.30 eV lower. Among the states within 0.1 eV of the edge, that vertical distance falls to about 0.20 eV.", "HSE06 puts the valence top at zone-boundary point k = (0.5, 0, −0.5), so the holes' masses may differ from these.", "The gap of these bands, 1.85 eV, is well under HSE06's, 3.15, but HSE06 can overstate the gaps of such compounds, so either may be the nearer.", "The remaining notes are on the crystal's structure and ground state.", "Its volume ends 7% smaller than in the measured structure from which it began. The calculation leaves out thermal and zero-point expansion."], "on_the_method": {"known_error": "We have no test on magnets or on crystals of molecules or on bands as narrow as its electrons' and holes', whose masses depend strongly on the functional, and whose real carriers often hop as small polarons."}}, "run_times": {"this_property": ["r²SCAN+rVV10 single point with band energies, 4 runs (68 atoms, 72 k-points, spin-polarised): from 92 s (bands at 60 k-points) to 13 min (bands at 320 k-points) on 16 vCPUs, summing to 28 min.", "BoltzTraP2, band interpolation and Boltzmann transport (68 atoms, 12 bands, 70 irreducible k-points): 4 s on 4 vCPUs (AMD EPYC).", "Together these used 7.6 vCPU-hours."]}}